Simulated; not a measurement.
{"formula": "Ni2Cu3", "space_group": "R-3m", "property": "Bader charges", "method": {"name": "r²SCAN, with Bader's analysis of the density", "program": "our DFT code", "known_error": "In our tests on over 100 crystals, our DFT code's and VASP's mean charges of an element differed by 0.01 e in the median, and by about 0.3 e at most, in perchlorates, where our DFT code's match a calculation with all the electrons."}, "notes": ["A Bader charge is not an oxidation state: in a salt it's usually smaller, and in an alloy it also counts how the atoms share the space.", "Our own script averages the atoms' charges, and gives any maximum of the density on a bond between two like atoms of a non-metal or metalloid to those atoms.", "Electrons between the atoms, as in an electride, count as an atom's unless the density has a maximum there."], "caution": "The crystal's structure or ground state is in some doubt; see the notes after the results.", "values": {"mean_charges_e": {"Ni": -0.05, "Cu": 0.04}, "mean_basin_volumes_Å3": {"Ni": 11.1, "Cu": 10.9}}, "structure": {"cell": {"a": 2.489, "c": 30.677}, "sites": [["Ni", "6c", 0, 0, 0.3998], ["Cu", "3a", 0, 0, 0], ["Cu", "6c", 0, 0, 0.2006]], "relaxed_in": "r²SCAN", "starting_structure": "a calculated one from the Alexandria database"}, "ground_state": {"method": "r²SCAN", "program": "our DFT code", "energy_above_hull_meV_per_atom": 29, "magnetic_order": "ferromagnetic", "kind_of_order_is_decided_in_this_method": false}, "notes_on_the_results": {"notes": ["The remaining notes are on the crystal's structure and ground state.", "The magnetic order is undecided, since the lowest states are too close to rank with confidence. DFT often gives a metal weak moments that the real one lacks, so this one's may not be real."]}, "run_times": {"this_property": ["Our DFT code, r²SCAN single point with Bader charges (5 atoms, 1,600 k-points, spin-polarised): 65 s on 4 vCPUs (AMD EPYC)."]}}